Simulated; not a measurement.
{"formula": "Ba(PF6)2", "space_group": "P1", "property": "one free layer's structure and bands, and the energy to peel it off the crystal", "method": {"name": "r²SCAN+rVV10, with HSE06 for the gap that is marked so", "program": "dft", "known_error": "In our tests its exfoliation energies lay within the wide scatter of measurements for three crystals and 35% under the one measurement for a fourth, the gaps of 11 monolayers were on average a fifth narrower than tunnelling spectra give on a substrate (which itself narrows them), and the ionisation energies of three dichalcogenides were within 0.15 eV of the usual values on a substrate, so that with the narrow gaps their affinities came out 0.4 to 0.6 eV too large, while wide-gap BN's ionisation energy was 1.5 eV too small. Those tests were all without HSE06."}, "notes": ["Here k is in the reciprocal vectors of the layer's cell.", "The layer's values leave out spin–orbit coupling.", "The shortest contact between the crystal's layers is F–F.", "The layer was relaxed with about 14 Å of vacuum between its images, keeping its symmetry, and wasn't tested for distortions or unstable vibrations. Its cell is converged to about 0.3% by its stress, with any steps made between relaxations in fixed cells.", "The space group and the ground state are the bulk crystal's, as are the sizes of the errors in the later notes, though their warnings about the method hold for the layer too.", "The remaining notes are on the crystal's structure and ground state.", "The gap of a halide in r²SCAN+rVV10 is typically 25 to 35% too narrow, by our tests."], "caution": "Some of these results are doubtful; see the notes after them.", "values": {"exfoliation_energy_meV_per_Å2": 9.4, "exfoliation_energy_meV_per_atom": 14, "layer_band_gap_eV": 8.64, "layer_gap_is_direct": null, "layer_least_direct_gap_eV": 8.64, "layer_least_direct_gap_at": "Γ", "layer_band_gap_hse06_eV": 10.16, "layer_ionisation_energy_eV": 11.09, "layer_electron_affinity_eV": 2.45, "layer_magnetic_order": "none", "layer_thickness_between_outermost_nuclei_Å": 7.13, "layer_strain_when_freed_percent": {"least": -0.2, "greatest": 0.3}, "layer_spacing_in_the_crystal_Å": 8.82, "shortest_contact_between_layers_Å": 2.77}, "structure": {"free_layer": {"layer_group_in_its_standard_setting": "c211", "cell": {"a": 4.871, "b": 5.22, "gamma": 117.81}, "columns": ["element", "x", "y", "height_Å"], "atoms": [["Ba", 0.9885, 0.9769, 0.0], ["P", 0.5847, 0.3616, -2.342], ["P", 0.7769, 0.3616, 2.342], ["F", 0.6764, 0.2353, -3.567], ["F", 0.5988, 0.6302, -3.097], ["F", 0.2182, 0.1698, -2.591], ["F", 0.9425, 0.5464, -1.845], ["F", 0.5622, 0.0889, -1.37], ["F", 0.4872, 0.4814, -0.914], ["F", 0.9942, 0.4814, 0.914], ["F", 0.5267, 0.0889, 1.37], ["F", 0.604, 0.5464, 1.845], ["F", 0.9516, 0.1698, 2.591], ["F", 0.0314, 0.6302, 3.097], ["F", 0.559, 0.2353, 3.567]], "relaxed_in": "r²SCAN+rVV10"}, "bulk_crystal": {"cell": {"a": 4.882, "b": 5.212, "c": 9.228, "alpha": 76.11, "beta": 74.83, "gamma": 61.99}, "sites": [["Ba", "1a", 0, 0, 0], ["P", "1a", 0.3052, 0.31, 0.2643], ["P", "1a", 0.3079, 0.4551, 0.7344], ["F", "1a", -0.031, 0.5045, 0.206], ["F", "1a", 0.0322, 0.5308, 0.8964], ["F", "1a", 0.0827, 0.7476, 0.6496], ["F", "1a", 0.1663, 0.1443, 0.4027], ["F", "1a", 0.2491, 0.5617, 0.3493], ["F", "1a", 0.1457, 0.2701, 0.7053], ["F", "1a", 0.459, 0.6256, 0.7912], ["F", "1a", 0.3771, 1.0622, 0.1544], ["F", "1a", 0.4601, 0.4747, 0.1029], ["F", "1a", 0.5193, 0.1521, 0.8441], ["F", "1a", 0.5766, 0.3668, 0.5955], ["F", "1a", 0.6604, 0.1162, 0.2947]], "relaxed_in": "r²SCAN+rVV10", "starting_structure": "a guess, made by putting other elements into another crystal's structure, and relaxing or resizing it with learned potentials"}}, "ground_state": {"method": "r²SCAN+rVV10", "program": "dft", "energy_above_hull_meV_per_atom": 0, "magnetic_order": "none"}, "notes_on_the_results": {"notes": ["The layer's gap comes out indirect, with its valence top at k = (0, 0.5) and its conduction bottom at Γ, but by under 0.1 eV, too little for the method to settle.", "In HSE06, by the DFT code, at the same positions and without spin–orbit coupling, the layer's gap is 10.16 eV, direct or nearly so. The crystal's gap in HSE06 is 10.04 eV.", "The remaining notes are on the crystal's structure and ground state.", "The crystal's relaxation moved far from the starting structure.", "Learned potentials relaxed some other structures of this formula and put them higher, and DFT didn't calculate them, so one may still be lower."]}, "run_times": {"this_property": ["r²SCAN+rVV10 single point, 10 runs (15 atoms, 75 k-points): 7 to 10 s each on 16 vCPUs (AMD EPYC), summing to 85 s.", "r²SCAN+rVV10 single point, 2 runs (15 atoms, 25 k-points, cell with vacuum): 18 to 21 s each on 4 vCPUs (AMD EPYC).", "r²SCAN+rVV10 relaxation in a fixed cell, 5 runs (15 atoms, 25 k-points, cell with vacuum): from 11 s to 14 s (both of those: 6 steps) on 16 vCPUs (AMD EPYC), summing to 64 s.", "r²SCAN+rVV10 single point with band energies, 2 runs (15 atoms, 25 k-points, cell with vacuum): 13 s (bands at 19 k-points) and 20 s (bands at 56 k-points) on 16 vCPUs (AMD EPYC).", "HSE06 single point with band energies (15 atoms, 15 k-points, bands at 2 k-points, cell with vacuum): 17 s on 16 vCPUs (AMD EPYC).", "HSE06 single point (15 atoms, 24 k-points): 13 s on 16 vCPUs (AMD EPYC).", "Together these used 59 vCPU-minutes."]}}